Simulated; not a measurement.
{"material": "amorphous Si₇₈Al₂₂ oxynitride with 60% N", "nominal_atomic_percent": {"Al": 8.97, "N": 35.55, "O": 23.7, "Si": 31.79}, "how_its_cells_were_made": "The learned potential PET-MAD-S 1.6 cooled 6 melts of about 98 atoms (starting temperature 3800 to 4400 K) at 84 to 96 K/ps, with its pressure corrected to DFT's, to 45% of their starting temperature, and then to 300 K in a few ps. VASP, in r²SCAN+rVV10 without spin, then relaxed each glass's atoms and volume at 0 K. Springs kept the hot anions from pairing. So fast a quench leaves more disorder than a real glass has, and the composition may really crystallise or unmix.", "cell": "Number 3 of 6. One cell's values scatter about the glass's.", "atoms_in_the_cell": {"Al": 8, "N": 34, "O": 23, "Si": 31}, "structure": {"method": "A learned potential's quench, last relaxed in r²SCAN+rVV10 by our DFT code.", "cubic_cell_side_angstrom": 10.251, "positions_angstrom": {"Al": [[8.34, 8.5, 4.24], [9.38, 7.86, 6.88], [9.79, 9.5, 1.6], [7.99, 5.91, 5.44], [0.56, 4.11, 4.34], [4.4, 3.99, 0.93], [8.23, 5.07, 0.04], [2.28, 5.18, 9.0]], "N": [[4.68, 2.2, 0.17], [0.65, 3.51, 2.63], [1.49, 1.02, 3.84], [5.18, 1.52, 2.76], [7.25, 10.03, 3.77], [9.46, 1.02, 2.22], [4.56, 9.24, 4.38], [3.56, 7.48, 2.24], [5.9, 10.11, 6.71], [6.95, 8.67, 8.86], [0.97, 7.71, 6.58], [5.79, 4.34, 2.06], [7.58, 2.55, 2.95], [1.29, 4.74, 7.55], [5.09, 9.6, 1.62], [7.1, 0.75, 0.74], [9.08, 3.4, 7.56], [7.12, 2.36, 5.97], [0.07, 1.51, 9.11], [2.05, 3.33, 5.23], [5.42, 7.32, 7.42], [0.85, 6.24, 1.92], [9.56, 6.77, 4.29], [1.96, 7.96, 3.97], [5.24, 2.57, 7.51], [8.34, 5.6, 1.78], [3.28, 9.34, 7.16], [6.39, 5.09, 6.31], [9.31, 1.56, 5.01], [7.7, 1.1, 8.43], [1.34, 0.88, 6.36], [8.39, 3.16, 0.1], [7.74, 7.97, 5.98], [1.39, 3.97, 10.18]], "O": [[3.82, 1.2, 5.63], [9.18, 9.62, 10.13], [3.9, 4.3, 9.32], [3.73, 5.13, 6.71], [9.12, 6.06, 6.91], [7.01, 6.07, 3.99], [5.21, 3.41, 4.6], [9.88, 9.32, 4.72], [2.7, 1.78, 8.66], [1.15, 8.9, 1.47], [8.91, 8.2, 2.37], [9.59, 5.51, 9.3], [6.14, 7.15, 1.9], [3.05, 4.63, 1.78], [6.79, 5.86, 9.55], [4.74, 7.53, 10.02], [1.48, 9.57, 8.72], [1.62, 1.52, 1.05], [9.43, 9.41, 7.65], [4.34, 6.73, 4.94], [9.14, 4.2, 5.08], [1.47, 5.59, 5.0], [2.43, 6.96, 8.81]], "Si": [[0.87, 7.17, 4.97], [8.25, 1.16, 3.7], [0.82, 1.82, 2.47], [5.04, 6.09, 6.29], [5.87, 3.52, 6.1], [4.29, 2.72, 8.89], [6.01, 7.18, 9.07], [1.85, 7.66, 2.24], [4.39, 9.93, 5.94], [9.88, 4.93, 7.84], [2.36, 1.73, 5.15], [6.51, 1.36, 7.21], [7.53, 10.08, 9.62], [2.25, 4.67, 6.19], [5.91, 3.02, 3.17], [8.73, 2.87, 5.95], [10.15, 10.1, 8.86], [1.45, 4.6, 1.57], [5.39, 0.98, 1.13], [8.12, 2.06, 1.37], [6.76, 5.74, 2.45], [3.67, 7.81, 3.94], [8.8, 2.38, 8.89], [1.37, 2.33, 9.9], [2.29, 0.42, 7.64], [2.15, 8.09, 7.72], [9.47, 6.58, 2.53], [4.88, 7.95, 1.32], [6.6, 8.57, 7.09], [0.34, 0.45, 5.05], [5.58, 10.12, 3.26]]}}, "density": {"method": "The volume that VASP's r²SCAN+rVV10 gave after the learned potential's quench.", "known_error": "It was 4% from the measured density (root mean square) in 45 oxide glasses and dense films.", "g_per_cm3": 2.98}, "thermal_conductivity": {"method": "Calculated by the harmonic theory of Allen and Feldman, in r²SCAN+rVV10 without spin, by our plane-wave PAW DFT code. That relaxed the cell's atoms again at its volume, to 0.003 eV/Å, and found its force constants by perturbation theory, at 500 eV and Γ. They were interpolated to 4×4×4 wavevectors, with the long-ranged forces of the Born charges. A mode's diffusivity sums its couplings to the others by the heat flux, and we gave that sum's delta function a Gaussian's standard deviation of 1.8 meV, which is four spacings of the lower half of the modes. The modes have Bose–Einstein statistics, and the structure is frozen at every temperature. Anharmonicity, the long free paths of sound waves, any electrons' heat and a film's interfaces are left out.", "known_error": "It usually reads low, and it failed its check on films. For about 55 bulk oxide glasses at room temperature, it gave a median 0.8 of the measured value, and 0.65 to 1.1 for eight in ten. About a quarter of those were measured as diffusivities, which we multiplied by our own heat capacities. For 19 oxide and nitride films the median was 0.8 too, but that range was 0.5 to 1.6, and it predicted the changes between one laboratory's films no better than assuming none. In–Zn and In–Ga–Zn oxides read 0.45 to 0.75, and no oxide of Hf or Zr could be checked. Other temperatures are nearly unchecked, and the cold values can be much lower still, as Si₃N₄'s was at 100 K.", "cautions": ["Some of these results are doubtful; see the notes after them."], "at_300_k_w_per_m_k": 1.28, "along_x_y_and_z_at_300_k_w_per_m_k": [1.16, 1.36, 1.31], "by_temperature_w_per_m_k": {"100 K": 0.486, "150 K": 0.771, "200 K": 0.989, "250 K": 1.15, "300 K": 1.28, "400 K": 1.44, "500 K": 1.54, "600 K": 1.61}, "notes_on_the_results": {"cautions": ["In this cell, halving or doubling the Gaussian changes the value at 100 K by 16%."]}}, "dielectric_response": {"method": "Perturbation theory in r²SCAN+rVV10 by our DFT code, on a shifted 2×2×2 mesh, with the ions' part from the harmonic modes at Γ. One soft mode can dominate that part in a cell.", "known_error": "These weren't themselves checked against measurements. In 356 oxide cells both constants were a median 2% above those of a method in VASP, whose static constant erred by about 25% against measured oxides. That one was 1.6 to 1.8 times too high for five of nine films with much La or Zr, and only 0.4 to 0.6 of the four highest measured constants, those of Nb₂O₅, SrTa₂O₆, LaLuO₃ and a bismuth borate.", "electronic_dielectric_constant": 3.45, "static_dielectric_constant": 7.68, "mean_born_charges_e": {"Al": 2.92, "N": -2.28, "O": -1.97, "Si": 3.22}}, "run_times": ["r²SCAN+rVV10 relaxation, perturbation theory with a field and Allen–Feldman sums in our DFT code (96 atoms): 319 s on 16 vCPUs (AMD EPYC)."]}